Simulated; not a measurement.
{"formula": "Dy2CuGe4O12", "space_group": "P-1", "property": "electric field gradients and quadrupole couplings", "method": {"name": "r²SCAN+U (U = 3 eV on Cu)", "program": "our DFT code", "known_error": "In our tests on 74 crystals, none a known magnet or with a U, 83 quadrupole couplings lay typically 10% from the measured ones, but small ones can be far off, and in four salts with nearly degenerate d orbitals Fe's Mössbauer splittings were mostly 1.6 to 3 times too large."}, "notes": ["The gradients are for atoms at rest. Vzz is the tensor's principal value of largest size. A coupling is the size of eQVzz/h, for the isotope's tabulated quadrupole moment Q (Stone, IAEA, INDC(NDS)-0833, 2021). A site's number counts its element's sites in the structure's order.", "The gradients are those of the magnetic state, whose order, uneven filling of the orbitals or slight distortion can give a site a gradient or an asymmetry that the structure's symmetry forbids. Where it makes a site's atoms differ, the largest is given. An NQR line leaves out the hyperfine field of that order, which would split it.", "Any hyperfine field from the 4f moments of Dy is left out.", "The remaining notes are on the crystal's structure and ground state.", "Dy is calculated as trivalent, with its 4f electrons held in the core, so their moment and levels are left out. Its PAW file is pslibrary's, regenerated with an added f projector that was set by agreement with VASP.", "In our tests on ten oxides and oxychlorides of divalent Cu, the gap in r²SCAN with a U missed measured ones by 0.4 eV on average, and was from 1.0 too narrow to 0.4 too wide.", "r²SCAN+U can choose the wrong magnetic order, or give one to a crystal that really has none."], "caution": "Some of these results are doubtful; see the notes after them.", "structure": {"cell": {"a": 4.922, "b": 7.194, "c": 7.909, "alpha": 66.44, "beta": 87.24, "gamma": 77.54}, "sites": [["Dy", "2i", 0.0474, 0.7685, 0.4537], ["Cu", "1a", 0, 0, 0], ["Ge", "2i", 0.4206, 0.3817, 0.7948], ["Ge", "2i", 0.4612, 0.1659, 0.2226], ["O", "2i", 0.2189, 0.4223, 0.6053], ["O", "2i", 0.2283, 0.0651, 0.3887], ["O", "2i", 0.2475, 0.0078, 0.7969], ["O", "2i", 0.2525, 0.7733, 0.1926], ["O", "2i", 0.2663, 0.3009, 0.01], ["O", "2i", 0.413, 0.6547, 0.7157]], "relaxed_in": "r²SCAN+U (U = 3 eV on Cu)", "starting_structure": "a measured one from the Crystallography Open Database"}, "values": {"sites": {"Dy": {"Vzz_1e21_V_per_m2": null}, "Cu": {"Vzz_1e21_V_per_m2": -15.1, "asymmetry": 0.02, "Vzz_axis": "at 88° to its shortest bond (to O)", "isotope": "63Cu", "quadrupole_coupling_size_MHz": 80.4, "highest_NQR_line_MHz": 40.2}, "Ge1": {"Vzz_1e21_V_per_m2": 8.95, "asymmetry": 0.76, "isotope": "73Ge", "quadrupole_coupling_size_MHz": 42.4, "highest_NQR_line_MHz": 6.73}, "Ge2": {"Vzz_1e21_V_per_m2": -7.06, "asymmetry": 0.47, "isotope": "73Ge", "quadrupole_coupling_size_MHz": 33.5, "highest_NQR_line_MHz": 5.47}, "O1": {"Vzz_1e21_V_per_m2": 9.03, "asymmetry": 0.19, "isotope": "17O", "quadrupole_coupling_size_MHz": 5.59, "highest_NQR_line_MHz": 1.67}, "O2": {"Vzz_1e21_V_per_m2": 9.89, "asymmetry": 0.25, "isotope": "17O", "quadrupole_coupling_size_MHz": 6.12, "highest_NQR_line_MHz": 1.81}, "O3": {"Vzz_1e21_V_per_m2": 10.6, "asymmetry": 0.48, "isotope": "17O", "quadrupole_coupling_size_MHz": 6.57, "highest_NQR_line_MHz": 1.89}, "O4": {"Vzz_1e21_V_per_m2": 10.4, "asymmetry": 0.36, "isotope": "17O", "quadrupole_coupling_size_MHz": 6.46, "highest_NQR_line_MHz": 1.89}, "O5": {"Vzz_1e21_V_per_m2": 10.9, "asymmetry": 0.65, "isotope": "17O", "quadrupole_coupling_size_MHz": 6.73, "highest_NQR_line_MHz": 1.89}, "O6": {"Vzz_1e21_V_per_m2": 10.8, "asymmetry": 0.63, "isotope": "17O", "quadrupole_coupling_size_MHz": 6.69, "highest_NQR_line_MHz": 1.88}}}, "ground_state": {"method": "r²SCAN+U", "program": "our DFT code", "energy_above_hull_meV_per_atom": 18, "magnetic_order_without_4f_moments": "ferromagnetic", "kind_of_order_is_decided_in_this_method": false}, "notes_on_the_results": {"notes": ["In 10²¹ V/m², Vzz comes out as −16.4 (asymmetry 0.82) at Dy. That isn't given as a value, since the 4f electrons are frozen as a round shell, which leaves out their own gradient.", "By Löwdin's projections, Cu's d orbitals hold 9.23 electrons, and dxy + dx²−y² − (dxz + dyz)/2 − dz² is −0.69, with z along the axis of Vzz. These counts move charge from anions to cations, so they compare only between sites with like neighbours, and to about 0.03 electron. A positive imbalance makes Vzz more positive, but uneven p orbitals, which aren't counted, often outweigh it.", "Where the asymmetry is near 1, Vzz's sign and axis say little.", "The remaining notes are on the crystal's structure and ground state.", "The magnetic order is undecided, since the lowest states are too close to rank with confidence.", "The gap depends on the order: in r²SCAN+U and on the same k-points, another state, with opposed spins and no net moment, has a gap that is 0.09 eV wider.", "The electrons with a U may settle in several states, and this is the lowest that a search found in this cell."]}, "run_times": {"this_property": ["Our DFT code, r²SCAN+U single point with electric field gradients (19 atoms, 192 k-points, spin-polarised): 56 s on 16 vCPUs (AMD EPYC).", "Our DFT code, r²SCAN+U single point (19 atoms, 192 k-points, spin-polarised): 50 s on 16 vCPUs (AMD EPYC).", "Together these used 28 vCPU-minutes."]}}